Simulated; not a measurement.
{"formula": "Ba2ScNpSe6", "space_group": "P2_1/c", "property": "magnetic ground state among collinear orders", "method": {"name": "r²SCAN+rVV10", "program": "dft", "known_error": "On compounds of Ce, Yb and the actinides in our tests, it told rightly whether a magnet has a net moment or is an antiferromagnet in 29 of 41, and gave moments to 30 of 43 that have no magnetic order."}, "notes": ["The moments are spins alone, and a site's is that within a sphere whose radius is about 0.4 of its atom's shortest bond.", "A label such as Se1 counts that element's sites, in the structure's order.", "The values with spin–orbit coupling rest on a further run, with no atom moved and the spins started along c. All the others leave it out. A small change in an actinide's spin doesn't show that the coupling matters little.", "A partly filled 5f shell has several states in r²SCAN, and a calculation can end in one that is up to 0.1 eV per atom above the lowest, with another gap and another ranking of the magnetic orders.", "The moments on neptunium are the spins alone, without the orbital moment, which opposes the spin and is usually as large or larger. The real moments on neptunium, and their order, may be quite different, or they may vanish.", "r²SCAN puts the filled 5f levels of neptunium too high and the empty ones too low, so the real gap may be much wider than r²SCAN's."], "caution": "Some of these results are doubtful; see the notes after them.", "values": {"magnetic_order": "antiferromagnetic", "kind_of_order_is_decided_in_this_method": true, "net_moment_μB_per_formula_unit": 0.0, "site_moments_μB": {"Np": [2.57, -2.57], "Se1": [0.08, -0.08], "Se2": [0.07, -0.07], "Se3": [0.08, -0.08]}, "with_spin_orbit": {"sizes_of_spin_moments_μB": {"Np": 2.35}}, "without_it_on_the_same_k_points": {"sizes_of_spin_moments_μB": {"Np": 2.57}}, "list_of_orders": [{"order": "the ground state's order (spins opposed in all of the Np–Np pairs at 7.32 Å, none at 7.43 Å and all at 7.45 Å)", "energy_meV_per_magnetic_atom": -8.1}, {"order": "spins opposed in none of the Np–Np pairs at 7.32 Å, half at 7.43 Å and half at 7.45 Å", "energy_meV_per_magnetic_atom": -7.2}, {"order": "spins opposed in all of the Np–Np pairs at 7.32 Å, half at 7.43 Å and half at 7.45 Å", "energy_meV_per_magnetic_atom": -4.9}, {"order": "spins opposed in none of the Np–Np pairs at 7.32 Å, all at 7.43 Å and all at 7.45 Å", "energy_meV_per_magnetic_atom": -4.6}, {"order": "parallel spins", "energy_meV_per_magnetic_atom": 0}]}, "structure": {"cell": {"a": 7.322, "b": 7.556, "c": 12.843, "beta": 125.01}, "sites": [["Ba", "4e", 0.2326, 0.0654, 0.7498], ["Sc", "2a", 0, 0, 0], ["Np", "2d", 0.5, 0, 0.5], ["Se", "4e", 0.1582, 0.2043, 0.4594], ["Se", "4e", 0.2579, 0.7002, 0.4615], ["Se", "4e", 0.3249, 0.0067, 0.2477]], "relaxed_in": "r²SCAN+rVV10", "starting_structure": "a calculated one from the Alexandria database"}, "ground_state": {"method": "r²SCAN+rVV10", "program": "dft", "energy_above_hull_meV_per_atom": 55}, "notes_on_the_results": {"notes": ["By their coarse meshes of k-points, the list's energies can be several meV off.", "Spins are opposed in all of the Np–Np pairs at 7.32 Å and in none at 7.43 Å. The spins form alternating (1 0 −2) layers, 6.0 Å apart. With its spins parallel, the net moment is 2.00 μB per formula unit, which counts the spin outside the spheres too.", "This is the lowest state found from seven collinear starts. The list's distances and energies, per Np, are from rougher runs with fewer k-points, on the structure relaxed from parallel spins. With the full k-points, and relaxed only where that promised a gain, this state lies 8.1 meV per Np below parallel spins. Relaxing this order promised next to no gain, so its structure is the one to which the parallel start relaxed. The list leaves out further states, from −4.5 up.", "The ground state's band edges weren't searched for again with spin–orbit coupling, so its gap with that may be too wide."]}}